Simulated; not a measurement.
{"formula": "Pb2CuO2IBr", "space_group": "Cm", "property": "relaxed structure and formation energy", "method": {"name": "r²SCAN+rVV10", "program": "dft", "known_error": "On layered crystals in our tests, it missed measured formation enthalpies by 0.08 eV per atom and volumes by 1.9% on average. Its competing phases and elements may have used any of our builds. Put on one zero, their energies agreed within 0.13 meV per atom in nine of ten, but about one magnetic run in fifty ended in another state."}, "notes": ["A learned potential took the relaxation's first steps, and DFT finished it. No distortion of lower symmetry was looked for, except any that an order of spins or orbitals brings, so the crystal may be unstable against one.", "The values with spin–orbit coupling rest on a further run, with no atom moved and the spins started along c. All the others leave it out. In our tests on four compounds of Pb, formation energies lay 0.12 eV per atom below measured enthalpies on average without the coupling, and 0.03 below with it.", "The hull is built from a list of measured and predicted phases of these elements, in the same method. Most of those were relaxed by a learned potential and then loosely by DFT, which in a few left the potential's cell as it was.", "In our tests the cohesive energies of 22 transition metals missed by 0.4 eV per atom on average, and a compound carries its elements' errors in proportion.", "Without spin–orbit coupling, which lowers free atoms of Tl, Pb, Bi and Po, the cohesive energy is too high.", "A label such as Pb1 counts that element's sites, in the structure's order.", "Our list of phases has no other structure of this formula, so none was compared.", "r²SCAN binds monovalent Cu in oxides too weakly against divalent Cu and the metal, by about 0.1 eV for each Cu atom in our test against measurement. So it makes Cu₂O unstable against CuO and Cu, though the real one is stable. r²SCAN binds monovalent Cu in halides too weakly against divalent Cu and the metal, by 0.3 to 0.5 eV for each Cu atom in our tests against measurement. So it makes the real CuCl, CuBr and CuI unstable, and halides with less Cu too stable.", "Its gap is called direct or indirect in the zone of the magnetic cell, which is twice as large as the crystal's primitive cell and folds its bands.", "Its two gaps alone don't show whether spin–orbit coupling has inverted the bands.", "Without a U, the gap in r²SCAN+rVV10 of a compound with moments on an open d shell can be several times too narrow.", "With spin–orbit coupling a gap in r²SCAN+rVV10 is usually too narrow, unless the bands are inverted, so it needn't be nearer the real one than the gap without.", "r²SCAN+rVV10 can choose the wrong magnetic order, or give one to a crystal that really has none."], "caution": "Some of these results are doubtful; see the notes after them.", "values": {"formation_energy_eV_per_atom": -0.973, "energy_above_hull_meV_per_atom": 43, "cohesive_energy_eV_per_atom": 3.68, "band_gap_eV": 0.32, "gap_is_direct": false, "least_direct_gap_eV": 0.74, "density_g_per_cm3": 7.7, "volume_Å3_per_atom": 22.09, "magnetic_order": "antiferromagnetic", "kind_of_order_is_decided_in_this_method": true, "net_moment_μB_per_formula_unit": 0.0, "formation_energy_with_spin_orbit_eV_per_atom": -0.894, "band_gap_with_spin_orbit_eV": 0.2, "dimensions_of_bonding": 2, "is_polar": true, "nearest_neighbours_Å": {"Cu–O": 1.89, "Pb–O": 2.33, "Cu–Br": 2.78, "Cu–I": 2.97}, "neighbours": {"Pb1": "3 O (1 at 2.36 and 2 at 2.39 Å) and 3 I (1 at 3.24 and 2 at 3.39 Å)", "Pb2": "3 O (1 at 2.33 and 2 at 2.39 Å), 3 Br (1 at 3.19 and 2 at 3.38 Å), 3 Cu (1 at 3.53 and 2 at 3.62 Å), 2 Pb at 3.64 Å and 2 I at 3.69 Å [1 more I at 4.23 Å]", "Cu": "2 O at 1.89 Å (178° apart), 2 Br at 2.78 Å and 2 I at 2.97 Å [CuO₂Br₂I₂ octahedron, angles 82 to 95°]", "O1 and O2": "1 Cu at 1.89 Å and 3 Pb at 2.33 to 2.39 Å", "I": "2 Cu at 2.97 Å and 5 Pb (1 at 3.24, 2 at 3.39 and 2 at 3.69 Å)", "Br": "2 Cu at 2.78 Å (89° apart) and 3 Pb (1 at 3.19 and 2 at 3.38 Å)"}, "shortest_distances_of_other_pairs_Å": {"Cu–Cu": 3.9}, "lowest_mixture_of_other_formulas": [{"formula": "Pb3O2Br2", "space_group": "Pnma", "share_of_atoms": 0.5, "formation_energy_eV_per_atom": -1.26, "structure_is_from": "the Materials Project"}, {"formula": "CuO", "space_group": "C2/c", "share_of_atoms": 0.286, "formation_energy_eV_per_atom": -0.803, "structure_is_from": "the Materials Project"}, {"formula": "PbI2", "space_group": "P6_3mc", "share_of_atoms": 0.214, "formation_energy_eV_per_atom": -0.732, "structure_is_from": "the Materials Project"}], "energy_above_that_mixture_meV_per_atom": 43}, "structure": {"cell": {"a": 11.743, "b": 3.9, "c": 7.964, "beta": 122.03}, "sites": [["Pb", "2a", 0, 0, 0], ["Pb", "2a", 0.3867, 0, 0.5522], ["Cu", "2a", 0.1922, 0, 0.7701], ["O", "2a", 0.0153, 0, 0.7169], ["O", "2a", 0.3713, 0, 0.8322], ["I", "2a", 0.7632, 0, 0.0932], ["Br", "2a", 0.6312, 0, 0.4853]], "relaxed_in": "r²SCAN+rVV10", "before_relaxation": {"source": "a calculated one from the Open Quantum Materials Database", "space_group": "Cm", "cell": {"a": 11.824, "b": 3.899, "c": 8.007, "beta": 121.27}, "sites": [["Pb", "2a", 0, 0, 0], ["Pb", "2a", 0.3902, 0, 0.5545], ["Cu", "2a", 0.1945, 0, 0.7732], ["O", "2a", 0.0186, 0, 0.7179], ["O", "2a", 0.3719, 0, 0.8351], ["I", "2a", 0.7638, 0, 0.0984], ["Br", "2a", 0.6341, 0, 0.4806]]}}, "notes_on_the_results": {"notes": ["Through its 3 O and 3 I, Pb1 shares a face with 1 Cu, edges with 5 Pb and 2 Cu, and corners with 8 Pb (Pb–I–Pb 107 to 138°) and 2 Cu. Through its 3 O, 2 I and 3 Br, Pb2 shares faces with 2 Pb and 1 Cu, edges with 3 Pb and 3 Cu, and corners with 8 Pb and 4 Cu. Through its 2 O, 2 I and 2 Br, Cu shares faces with 2 Pb, edges with 5 Pb and 2 Cu, and corners with 6 Pb.", "The strongest bonds, judged by their lengths, form layers, and the shortest contact between those is Pb–I at 3.69 Å.", "The formation energy is relative to fcc Pb, fcc Cu, O₂ molecules, solid I₂ and solid Br₂.", "In its magnetic order, a distortion strains the crystal by up to 1.8% and shifts atoms by up to 0.08 Å, which is averaged out in the structure that is given."]}, "run_times": {"relaxation_and_ground_state": ["The learned potential PET-MAD, first guess at the structure, which DFT may not use (7 atoms): 9 s on 4 vCPUs (Intel Xeon).", "r²SCAN+rVV10 single point, 5 runs (7 atoms): from 14 s (120 k-points, light settings) to 49 s (160 k-points, spin-polarised, light settings) on 4 vCPUs (Intel Xeon), summing to 2.5 min.", "r²SCAN+rVV10 single point, 5 runs (14 atoms, spin-polarised, light settings): from 10 s (60 k-points) to 20 s (80 k-points) on 16 vCPUs (Intel Xeon), summing to 79 s.", "r²SCAN+rVV10 relaxation, 4 runs (spin-polarised): from 14 s (7 atoms, 240 k-points, 2 steps) to 87 s (14 atoms, 320 k-points, 8 steps) on 16 vCPUs, summing to 2.8 min.", "r²SCAN+rVV10 single point with band energies, 4 runs (14 atoms, spin-polarised): from 21 s (45 k-points, bands at 15 k-points) to 3.8 min (320 k-points, bands at 215 k-points) on 16 vCPUs (Intel Xeon), summing to 8.2 min.", "r²SCAN+rVV10+SOC single point with band energies, 2 runs (14 atoms, 45 k-points): 62 s (bands at 15 k-points) and 2.0 min (with a search for the band edges over many further k-points) on 16 vCPUs (Intel Xeon).", "Together these used 4.3 vCPU-hours."]}}